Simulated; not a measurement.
{"subject": "Segregation of O as an interstitial to the coincidence interface of tetragonal MoSi2(110) with Ti(0001)", "series": ["Guests as interstitials at the coincidence interface of tetragonal MoSi2(110) with Ti(0001), in which the guest changes", "O as an interstitial at the interfaces of MoSi2 (C11b), in which the other material or the faces that meet changes"], "method": "Plane-wave PAW r²SCAN, at a cutoff of 540 eV, with no spin–orbit coupling, zero-point energy or entropy. The periodic cell has 108 sites and one guest for every 0.71 nm² of the interface, 9.0 Å from its images. Its size is fixed, and its second interface, whose atoms are held, is 13.5 Å away across the MoSi2. The learned potential PET-MAD proposed forms at the interface from 66 starts. r²SCAN relaxed 6 of those forms, mostly the likeliest to be lowest. The perfect crystal, in a cell of 81 sites, was searched likewise. Throughout, the perfect crystal included, the guest is an added atom. It may prefer another sort of site, which isn't compared here. A guest beside a vacancy wasn't tried, and a large one may lie lower there. Nor was it tried on the sites of the Ti or inside that, where it may lie lower. Relaxations ran to 0.015 eV/Å, looser than the program's default, on 6 k-points with a Gaussian smearing of 0.25 eV. Each energy is a single point on 35 k-points, at a smearing of 0.15 eV, with a search for lower electronic states, extrapolated to no smearing. In those the program solves a few k-points and interpolates to the rest, which isn't its default, and the search's trials take a coarser mesh. The other cells' meshes are about as dense. The other methods are such single points on r²SCAN's lowest structures, scaled to their own volume of MoSi2: PBEsol (510 eV, lengths × 0.9978) and RPBE (510 eV, lengths × 1.0101). Neighbours are an element's atoms up to 1.25 times as far as its nearest. A Bader charge is left out where the program warned that the basins are ill-defined. A segregation energy is a form's energy less that of the guest's lowest form in the perfect crystal, so a negative one means that the interface binds it. The perfect crystal's lowest form was also relaxed in r²SCAN in a cell of 432 sites. That changes its lowest energy by -0.08 eV in r²SCAN, -0.08 eV in PBEsol and -0.08 eV in RPBE, and the segregation energies count from there. Whether the guest would dissolve or precipitate isn't tested.", "known_errors": "In our tests on 6 cases at interfaces, twice the area moved the lowest segregation energy by 0.04 eV on average (8% of the mean size, and at most 0.11 eV), and the change in the work of separation by 0.07 eV on average (8% of the mean size, and at most 0.18 eV). Harder searches on other potentials found a form over 0.05 eV lower, in the bulk or at the interface, in none of 20 random cases, and on the faces in 4 of 20. None of those tests had a compound wire or SiO2. An added guest in a conducting compound has many forms. In MoSi2 and WSi2 a defect's energy can converge slowly with the cell's size. So a weak binding's sign may differ at a lower coverage. ", "lab_check": "Too few measurements could be compared to pass or fail our segregation energies at interfaces. Against the only one, a loosely measured enthalpy at Al's interface with Al₂O₃, r²SCAN bound the guest too weakly, by 57% of the measured size.", "clean_interface": {"method": "r²SCAN", "surface_cells_of_wire_and_partner": [4, 9], "angle_between_their_shortest_lattice_vectors_deg": 0.1, "wire_strain_percent": 0, "partner_principal_strains_percent": [2.8, 2.5], "wire_thickness_A": 13.5, "partner_thickness_A": 9.2, "wire_atoms_in_a_full_layer": 12, "wire_atoms_added_at_the_interface": 0, "wires_outer_layers": [{"atoms": 12, "spacing_from_the_partners_first_layer_A": 2.31}], "pairs_across_the_interface": {"Mo-Ti": {"shortest_A": 2.55, "within_3.77_A": {"pairs_per_nm2": 26.8, "mean_A": 3.3}}, "Si-Ti": {"shortest_A": 2.43, "within_3.25_A": {"pairs_per_nm2": 24.0, "mean_A": 2.73}}}, "work_of_separation_J_m2": 3.98, "work_of_parting_one_layer_within_the_wire_J_m2": 3.75, "found_by": "learned potentials' searches over translations and the number of the wire's formula units, with the lowest forms relaxed in r²SCAN. The orientation and termination were chosen, and the interface was kept sharp."}, "in_the_perfect_crystal": [{"form": "interstitial", "r²SCAN": {"nearest_site_of_the_clean_cell_A": 1.65, "guest_to_neighbours_A": {"Si": [1.79, 1.79], "Mo": [2.04, 2.04]}, "guest_Voronoi_volume_A3": 8.7, "largest_move_of_the_host_A": 0.22, "guest_Bader_charge_e": -1.67}}, {"form": "interstitial", "r²SCAN": {"nearest_site_of_the_clean_cell_A": 1.19, "guest_to_neighbours_A": {"Si": [1.6, 1.74], "Mo": [1.98]}, "guest_Voronoi_volume_A3": 9.4, "largest_move_of_the_host_A": 0.45, "guest_Bader_charge_e": -1.73, "above_the_lowest_eV": 0.14}}], "at_the_interface": [{"form": "interstitial, 1.5 Å from the plane, towards the Ti", "such_places_per_nm2": 2.82, "r²SCAN": {"nearest_site_of_the_clean_cell_A": 1.67, "guest_to_neighbours_A": {"Ti": [1.9, 1.9, 1.92, 1.93]}, "guest_Voronoi_volume_A3": 10.9, "largest_move_of_the_host_A": 0.28, "segregation_energy_eV": -5.92}}, {"form": "interstitial, 1.1 Å from the plane, towards the Ti", "such_places_per_nm2": 2.82, "r²SCAN": {"nearest_site_of_the_clean_cell_A": 1.68, "guest_to_neighbours_A": {"Ti": [1.93, 1.94, 1.95, 2.17], "Mo": [2.33]}, "guest_Voronoi_volume_A3": 10.6, "largest_move_of_the_host_A": 0.26, "segregation_energy_eV": -5.87}}, {"form": "interstitial, 1.1 Å from the plane, towards the Ti", "such_places_per_nm2": 1.41, "r²SCAN": {"nearest_site_of_the_clean_cell_A": 1.68, "guest_to_neighbours_A": {"Ti": [1.92, 1.92, 1.93, 2.23], "Mo": [2.37]}, "guest_Voronoi_volume_A3": 10.7, "largest_move_of_the_host_A": 0.25, "segregation_energy_eV": -5.79}}, {"form": "interstitial, 1.5 Å from the plane, towards the Ti", "such_places_per_nm2": 1.41, "r²SCAN": {"nearest_site_of_the_clean_cell_A": 1.71, "guest_to_neighbours_A": {"Ti": [1.89, 1.89, 1.9, 1.93]}, "guest_Voronoi_volume_A3": 10.8, "largest_move_of_the_host_A": 0.23, "segregation_energy_eV": -5.77}}, {"form": "interstitial, 1.6 Å from the plane, towards the Ti", "such_places_per_nm2": 1.41, "r²SCAN": {"nearest_site_of_the_clean_cell_A": 1.6, "guest_to_neighbours_A": {"Ti": [1.89, 1.89, 1.89, 1.96]}, "guest_Voronoi_volume_A3": 10.7, "largest_move_of_the_host_A": 0.35, "segregation_energy_eV": -5.5}}, {"form": "interstitial, 0.6 Å from the plane, towards the Ti", "such_places_per_nm2": 1.41, "r²SCAN": {"nearest_site_of_the_clean_cell_A": 1.69, "guest_to_neighbours_A": {"Ti": [1.9, 1.9, 1.95], "Mo": [2.09], "Si": [2.57, 2.89, 2.89]}, "guest_Voronoi_volume_A3": 10.4, "largest_move_of_the_host_A": 0.27, "segregation_energy_eV": -4.69}}], "lowest_form": {"segregation_energy_eV": {"r²SCAN": -5.92, "PBEsol": -5.59, "RPBE": -5.4}, "agreement": "The methods agree on the sign. In r²SCAN, PBEsol and RPBE the interface binds the guest. They span 0.52 eV, or 9% of the largest."}, "cohesion": {"method": "The cell is parted between its two materials by 13 Å of vacuum, with a dipole correction, and relaxed. The change in the work of separation is the guest's energy on the faces less that in its lowest form at the interface (Rice and Wang's measure), so a positive one strengthens it and a negative one embrittles it. This is ideal brittle parting, with no plasticity, and it matters only as far as the guest gathers there. r²SCAN relaxed 5 of the potential's forms on the faces. The two materials stay joined at the cell's second interface.", "lab_check": "This sort missed its lab check, of the sign of a guest's effect on adhesion. With the guest in the lowest form that counted on either face, r²SCAN (in some cases r²SCAN+rVV10) had the right sign in 12 of 13 cases where it lowers a measured adhesion, and in 6 of 11 where it raises one (3 of 11 before we found values on oxides' faces unsound, and stopped counting them). With the guest kept on the wire's face those were 9 of 13 and 9 of 11. Most of the measurements are loose, and a bare face can be far more reactive than a real one.", "doubts": ["Some of these results are doubtful; see the notes after them."], "with_the_guest_on_the_face_of_the_wire": {"form": "added, 1.1 Å beyond the outermost plane of the face of MoSi2", "r²SCAN": {"guest_to_neighbours_A": {"Si": [1.78, 1.78], "Mo": [2.43, 2.84]}, "largest_move_of_the_host_A": 0.09, "guest_Bader_charge_e": -1.59, "change_in_work_function_eV": 0.18, "segregation_energy_eV": -4.69}, "change_in_work_of_separation_eV_per_guest": {"r²SCAN": 1.23, "PBEsol": 1.2, "RPBE": 0.94}, "at_this_coverage": {"r²SCAN": {"J_m2": 0.28, "percent_of_the_clean_work": 7.0}}, "agreement": "The methods agree on the sign. In r²SCAN, PBEsol and RPBE it raises the work of this parting, which isn't the easiest. They span 0.29 eV, or 24% of the largest."}, "with_the_guest_on_the_face_of_the_other_material": {"form": "added, 1.0 Å beyond the outermost plane of the face of Ti", "r²SCAN": {"guest_to_neighbours_A": {"Ti": [1.93, 1.93, 1.94]}, "largest_move_of_the_host_A": 0.14, "change_in_work_function_eV": 0.05, "segregation_energy_eV": -7.28}, "change_in_work_of_separation_eV_per_guest": {"r²SCAN": -1.36, "PBEsol": -1.47, "RPBE": -1.58}, "at_this_coverage": {"r²SCAN": {"J_m2": -0.31, "percent_of_the_clean_work": -7.7}}, "agreement": "The methods agree on the sign. In r²SCAN, PBEsol and RPBE it lowers the work of separation of the interface. They span 0.22 eV, or 14% of the largest."}, "notes_on_the_results": {"doubts": ["In r²SCAN, PBEsol and RPBE, on the faces, the cell without the guest is magnetic, and the guest can change its moments.", "The clean MoSi2 parts more easily within itself, so this isn't where the joint would break, and its own atoms may also gain by staying on the other face."]}}, "structure": {"about": "The lowest form at the interface, relaxed in r²SCAN, in Å, from the guest outwards. The interface is normal to z.", "cell": [[9.035, 0.0, 0.0], [4.496, 7.837, 0.0], [-0.394, -0.228, 22.774]], "atoms": "O 0.00 0.00 0.00; Ti 1.67 0.83 -0.36; Ti 0.11 -1.85 -0.41; Ti -1.57 1.01 -0.46; Ti 0.02 -0.05 1.93; Si 0.95 -0.51 -2.71; Si -1.30 0.76 -2.91; Ti -2.99 -1.83 -0.32; Ti -2.96 -0.03 1.91; Ti 0.09 3.54 -0.27; Mo -1.34 -1.82 -2.75; Mo 0.91 2.07 -2.76; Ti -1.47 2.63 1.96; Ti 3.12 -1.79 -0.04; Ti -1.40 -2.75 1.89; Ti 1.64 2.59 1.93; Ti 3.06 -0.01 2.01; Ti 1.54 -2.67 2.01; Si 3.15 0.86 -2.56; Si 0.86 -3.17 -2.59; Si -1.33 3.32 -2.51; Si -3.54 -0.48 -2.54; Ti -1.38 0.85 4.19; Mo 3.19 -1.83 -2.61; Ti 4.55 0.73 -0.35; Ti 3.05 3.45 -0.53; Ti 0.14 -1.78 4.28; Ti 1.57 0.89 4.29; Si -0.21 -1.18 -4.95; Si -0.21 1.46 -4.99; Mo 2.05 0.13 -4.93; Ti -2.89 -1.81 4.17; Si -3.54 -3.20 -2.52; Ti 0.16 3.41 4.29; Si 3.15 3.38 -2.96; Ti -4.41 -2.67 2.02; Mo -2.50 0.13 -4.96; Ti 4.57 2.59 1.83; Ti 3.10 -1.83 4.31; Si 2.07 -2.47 -4.85; Si -2.48 -2.47 -4.91; Si 2.00 2.73 -5.00; Si -2.49 2.75 -4.90; Ti 3.07 3.39 4.22; Mo -0.18 -3.77 -4.97; Ti 4.60 0.87 4.16; Mo 5.42 2.10 -2.72; Ti 0.07 -0.04 6.50; Si 4.30 1.44 -4.92; Ti -2.89 -0.06 6.20; Si -4.74 -1.18 -4.84; Ti 6.15 3.54 -0.36; Ti -1.40 2.50 6.50; Ti -1.43 -2.65 6.45; Ti 3.19 -0.04 6.50; Si 0.92 -0.51 -7.19; Ti 1.61 2.55 6.67; Ti 1.61 -2.69 6.66; Si -1.38 0.78 -7.21; Mo -1.35 -1.82 -7.20; Mo 0.90 2.10 -7.20; Mo -4.73 -3.78 -4.90; Si 0.92 -3.12 -7.19; Si 3.16 0.78 -7.19; Mo 3.17 -1.82 -7.18; Si -1.35 3.42 -7.17; Si -3.61 -0.51 -7.20; Ti 6.09 3.47 4.27; Ti -4.34 -2.63 6.50; Ti 4.62 2.50 6.45; Si 3.17 3.42 -7.20; Si -3.62 -3.13 -7.17; Si -0.58 1.28 8.70; Si -0.61 -1.43 8.67; Mo 1.62 -0.07 8.87; Mo -2.90 -0.07 8.76; Mo 5.42 2.10 -7.20; Si -2.94 2.60 8.67; Si -0.25 -1.16 -9.47; Si -2.87 -2.75 8.67; Si -0.24 1.45 -9.45; Si 3.82 1.30 8.67; Si 1.63 2.56 9.10; Si 1.61 -2.69 9.10; Mo 2.03 0.15 -9.44; Mo -0.63 -3.98 8.89; Mo -2.49 0.15 -9.46; Si 2.06 -2.45 -9.43; Si 2.00 2.75 -9.44; Si -2.48 -2.45 -9.46; Mo -0.22 -3.77 -9.43; Si -2.51 2.75 -9.46; Si -5.22 -1.41 8.70; Si 4.30 1.45 -9.47; Si -4.75 -1.16 -9.44; Mo -5.16 -3.98 8.87; Si 0.49 -0.72 11.05; Si -1.78 0.57 10.98; Mo -4.74 -3.77 -9.44; Mo 0.47 1.87 11.10; Mo -1.76 -2.03 11.05; Si 2.76 0.57 11.05; Mo 2.78 -2.02 11.11; Si -1.77 3.18 11.05; Si 0.48 -3.35 11.13; Si -4.01 -0.72 10.97; Si 2.78 3.21 11.13; Si -4.02 -3.33 11.05; Mo 5.01 1.88 11.05"}, "run_times": ["relaxations with the learned potential PET-MAD, which propose the guest's sites, 4 runs (81 to 108 atoms): 119 to 251 s each on 16 vCPUs (AMD EPYC, Intel Xeon).", "r²SCAN relaxation, 18 runs (81 to 109 atoms): 50 to 1,076 s each on 8 vCPUs (AMD EPYC, Intel Xeon).", "r²SCAN single point, with a search for lower electronic states, in the DFT code, 5 runs (81 to 82 atoms): 267 to 437 s each on 8 vCPUs (AMD EPYC).", "PBEsol stresses of the perfect crystal, for its lattice, in the DFT code (3 atoms): 20 s on 16 vCPUs (AMD EPYC).", "PBEsol single point, with a search for lower electronic states, in the DFT code, 6 runs (81 to 109 atoms): 125 to 503 s each on 8 vCPUs (AMD EPYC, Intel Xeon).", "RPBE stresses of the perfect crystal, for its lattice, in the DFT code (3 atoms): 19 s on 16 vCPUs (AMD EPYC).", "RPBE single point, with a search for lower electronic states, in the DFT code, 6 runs (81 to 109 atoms): 143 to 1,752 s each on 8 vCPUs (AMD EPYC, Intel Xeon).", "r²SCAN single point, with a search for lower electronic states, in the DFT code, 7 runs (108 to 109 atoms): 460 to 1,244 s each on 16 vCPUs (AMD EPYC, Intel Xeon, Intel Xeon 6975P-C).", "r²SCAN relaxation, 7 runs (108 to 109 atoms): 471 to 2,976 s each on 16 vCPUs (AMD EPYC, Intel Xeon).", "r²SCAN single point, with a search for lower electronic states, in the DFT code, in which at least one calculation stopped for want of memory, 4 runs: 146 to 318 s each on 16 vCPUs (AMD EPYC, Intel Xeon).", "r²SCAN single point, with a search for lower electronic states, in the DFT code, 4 runs (108 to 109 atoms): 1,945 to 2,959 s each on 32 vCPUs (AMD EPYC 9755, Intel Xeon).", "PBEsol single point, with a search for lower electronic states, in the DFT code, 3 runs (109 atoms): 2,063 to 2,669 s each on 16 vCPUs (Intel Xeon).", "PBEsol single point, with a search for lower electronic states, in the DFT code, in which at least one calculation stopped for want of memory: 323 s on 16 vCPUs (AMD EPYC).", "PBEsol single point, with a search for lower electronic states, in the DFT code, 3 runs (108 to 433 atoms): 28 to 57 s each on one H100.", "RPBE single point, with a search for lower electronic states, in the DFT code, in which at least one calculation stopped for want of memory, 4 runs: 505 to 896 s each on 16 vCPUs (Intel Xeon).", "RPBE single point, with a search for lower electronic states, in the DFT code, 6 runs (108 to 433 atoms): 34 to 113 s each on one H100.", "rev-vdW-DF2 stresses of the perfect crystal, for its lattice, in the DFT code (3 atoms): 36 s on 16 vCPUs (Intel Xeon).", "rev-vdW-DF2 single point, with a search for lower electronic states, in the DFT code, 2 runs (81 to 82 atoms): 183 to 313 s each on 8 vCPUs (AMD EPYC, Intel Xeon).", "r²SCAN relaxation (433 atoms): 20 s on one H100.", "r²SCAN single point, with a search for lower electronic states, in the DFT code, 2 runs (432 to 433 atoms): 61 to 83 s each on one H100.", "rev-vdW-DF2 single point, with a search for lower electronic states, in the DFT code, 2 runs (432 to 433 atoms): 29 to 45 s each on one H100."]}